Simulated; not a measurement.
{"property": "adsorption energy", "adsorbate": "ZrCl4", "adsorbate_name": "zirconium tetrachloride", "adsorbate_formula": "Cl4Zr", "surface": "bare anatase TiO₂(001)", "series": ["Adsorption of the compounds MCl4 on bare anatase TiO₂(001), changing the central atom M", "Adsorption of ZrCl4 on bare TiO₂ and SrTiO₃, changing the form and face", "Adsorption of ZrCl4 on anatase TiO₂(001), changing how the surface is ended"], "definition": "The energy of the slab with one adsorbate, less those of the relaxed clean slab and the free adsorbate, so that a negative one means binding. It has no zero-point, thermal or spin–orbit term.", "method": "Plane-wave PAW DFT, with a dipole correction and Gaussian smearing of 0.01 eV, extrapolated to none. r²SCAN+rVV10 relaxed the slabs at a cutoff of 570 eV with a shifted 2×2 mesh. rev-vdW-DF2, RPBE-D3, HSE06-D3 and ωB97M-V are self-consistent single points on those structures, at 510 eV (570 for ωB97M-V). D3 is the dftd3 library's, with zero damping for RPBE and Becke–Johnson damping for HSE06. The free adsorbate is in a box, at Γ. The DFT code's cutoffs are the middle of a smooth edge, and its single points have its search for lower electronic states. The slab's runs have no spin, and that with the adsorbate was tested for a magnetic state.", "slab": "The slab was cut from the bulk crystal, with 4 trilayers, of which the lowest 2 are held. Its back is bare and relaxed. Its cell has 72 O and 36 Ti, and one adsorbate on one side, which is 0.78 per nm².", "search": "The learned potential PET-MAD with D3 and another learned potential proposed poses from 208 starts and 48 further moves. DFT took a few steps in 8 trials, and went on to relax 4. The search was for the whole molecule, and didn't look for its reactions, whose products may lie much lower. Starts were put in contact, so a barrier may lie between the gas and a structure here.", "known_errors": "Against 25 measured energies of small molecules on bare MgO, TiO₂ and ZnO, r²SCAN+rVV10 passed our check. It missed them by 0.12 eV on average (20% of their mean), always binding too strongly, and changes between like cases by 0.08 eV (23%). The other methods' errors in the energies were 9% in rev-vdW-DF2, 17% in RPBE-D3, 24% in HSE06-D3 and 19% in ωB97M-V. None of those adsorbates had Cl or Zr, so this case counts as unchecked. In 76 adsorptions of molecules on silicon and, less often, its oxide and nitride, mostly weak ones, the mean differences from our values corrected to CCSD(T) were 8% (0.05 eV) for r²SCAN+rVV10, 10% for rev-vdW-DF2, 12% for ωB97M-V, 15% for RPBE-D3 and 17% for HSE06-D3. In 70 random cases, two searches that were at least as thorough as this one differed by over 0.05 eV in five (by up to 1.2 eV, or about 50%), and in a sixth only one of them found a minimum with the molecule whole. So a lower structure is missed in a few per cent or more. In 25 cases, 1.3 to 2 times the area moved the energy by 0.02 eV on average (1%), and 0.19 at most. In 27 cases on nine crystalline faces, a slab half as thick again moved it by 0.01 eV on average (1%) and 0.08 at most, but on rutile TiO₂(110) the thickness moved it by up to 0.3 eV (12%).", "notes": ["This slab is the plain cut, which leaves out any reconstruction of the real clean face. An adsorbate can open its strained Ti–O–Ti bridges.", "The energies here count from a higher, metastable form."], "adsorption_energy_eV": {"r²SCAN+rVV10": -4.1, "rev-vdW-DF2": -3.46, "RPBE-D3": -2.94, "HSE06-D3": -4.48, "ωB97M-V": -4.13}, "agreement": "The 5 functionals agree on the sign. They span 1.54 eV, or 38% of r²SCAN+rVV10's value.", "in_r²SCAN+rVV10": {"geometry": {"about": "A bond here is a distance within 0.4 Å of the sum of two covalent radii, or 0.3 Å with H.", "binding": "Its Zr is bonded to 2 O of the surface; 3 of its Cl are each bonded to 1 Ti of the surface. Within the slab 1 Ti–O bond opened.", "bonds_to_the_surface": {"adsorbate Zr (which had bonds to 4 Cl) to surface O (which had bonds to 2 Ti)": {"ang": [1.99, 2.08], "bond_index_ICOBI": [0.84, 0.68]}, "adsorbate Cl (which had bonds to 1 Zr) to surface Ti (which had bonds to 5 O)": {"ang": [2.34, 2.43, 2.54], "bond_index_ICOBI": [0.64, 0.51, 0.39]}}, "height_of_its_lowest_Zr_over_the_outermost_O_ang": 1.58, "its_most_changed_bonds_free_and_adsorbed_ang": {"Zr–Cl": [[2.323, 2.679], [2.323, 2.589], [2.324, 2.498], [2.323, 2.382]]}, "largest_move_in_the_slab_but_for_H_ang": {"O": 1.3}, "shortest_distance_to_its_periodic_images_ang": 7.19}, "parts_of_the_energy_eV": {"straining_the_slab": 2.63, "straining_the_adsorbate": 2.98, "joining_the_two_in_those_shapes": -9.71}, "rVV10's_term_within_the_whole_eV": -0.52, "bader_charges_e": {"net_on_the_adsorbate's_atoms": 0.02, "at_its_closest_bonds_before_and_after": {"adsorbate Zr (which had bonds to 4 Cl)": [2.35, 2.52], "surface O (which had bonds to 2 Ti)": [-1.1, -1.14], "adsorbate Cl (which had bonds to 1 Zr)": [-0.59, -0.62], "surface Ti (which had bonds to 5 O)": [2.29, 2.26]}}, "dipole_of_the_free_adsorbate_debye": 0.01, "shift_of_the_vacuum_level_on_adsorption_eV": 1.26, "vibrations": {"about": "Harmonic and unscaled. The slab is fixed but for atoms bonded to the adsorbate (unless 6.5 or more times as heavy as their partner), so some modes are partly the slab's. The zero-point change is with all of it fixed. The adsorbed list has only modes with over 12% of their kinetic energy on the adsorbate, so it may lack the Zr–O stretching against the surface, in which mostly the slab's lighter atom moves. Modes against the surface are rough, and those under 100 cm⁻¹ aren't listed.", "free_per_cm": [425, 423, 422, 373, 105, 104, 104], "adsorbed_per_cm": [419, 379, 372, 354, 341, 334, 317, 263, 244, 229, 220, 213, 204, 178, 140, 130, 114], "change_of_zero_point_energy_on_adsorption_eV": 0.04}, "other_relaxed_structures": [{"binding": "Its Zr is bonded to 4 O of the surface; 4 of its Cl are each bonded to 1 Ti of the surface.", "closest_bonds": ["adsorbate Zr (which had bonds to 4 Cl) to surface O (which had bonds to 2 Ti), 2.00 Å", "adsorbate Zr (which had bonds to 4 Cl) to surface O (which had bonds to 2 Ti), 2.00 Å"], "energy_from_the_same_zero_eV": -4.08}, {"binding": "Its Zr is bonded to 2 O of the surface; 2 of its Cl are each bonded to 1 Ti of the surface. Within the slab 2 Ti–O bonds opened.", "closest_bonds": ["adsorbate Zr (which had bonds to 4 Cl) to surface O (which had bonds to 2 Ti), 2.02 Å", "adsorbate Zr (which had bonds to 4 Cl) to surface O (which had bonds to 2 Ti), 2.02 Å"], "energy_from_the_same_zero_eV": -4.08}], "structure": {"about": "In Å, from the slab's nearest atom, with z along the outward normal.", "cell_ang": [[11.325, 0.0, 0.0], [0.0, 11.325, 0.0], [0.0, 0.0, 29.0]], "adsorbate": ["Zr -1.56 -0.87 0.87", "Cl -1.25 -0.81 3.23", "Cl 0.40 -2.69 0.98", "Cl -3.10 -2.93 1.20", "Cl -2.88 1.21 1.25"], "nearest_atoms_of_the_slab": ["O 0.00 0.00 0.00", "O -2.89 -0.78 -0.73", "Ti 0.48 -3.41 -1.25", "Ti -3.29 -3.22 -1.20", "Ti -3.31 0.96 -1.24", "O -3.45 2.86 -0.91", "O -3.29 -4.92 -0.92", "O 0.47 -5.08 -0.79", "O -1.36 -2.94 -1.60", "O 2.29 -2.93 -1.64", "O -1.45 1.26 -1.79", "O -5.14 -2.89 -1.62", "Ti 0.42 1.18 -1.25", "O -5.18 0.83 -1.65"]}}, "orbital_levels_from_the_vacuum_eV": {"about": "A thin slab's edges differ from a thick crystal's, and may be those of either face. An empty level within 1.2 eV of the vacuum is left out.", "r²SCAN+rVV10": {"clean_slab_over_the_whole_zone": {"highest_filled": -6.82, "lowest_empty": -4.43}, "free_adsorbate": {"highest_filled": -8.67, "lowest_empty": -3.37}, "clean_slab_on_the_mesh": {"highest_filled": -6.86, "lowest_empty": -4.22}, "with_the_adsorbate_on_the_mesh": {"highest_filled": -7.88, "lowest_empty": -5.49, "shares_of_those_on_the_adsorbate": [0.88, 0.0]}}, "HSE06": {"clean_slab_over_the_whole_zone": {"highest_filled": -7.5, "lowest_empty": -3.97}, "free_adsorbate": {"highest_filled": -9.3, "lowest_empty": -3.11}, "clean_slab_on_the_mesh": {"highest_filled": -7.55, "lowest_empty": -3.75}, "with_the_adsorbate_on_the_mesh": {"highest_filled": -8.48, "lowest_empty": -5.08, "shares_of_those_on_the_adsorbate": [0.89, 0.0]}}}, "runs_below": "They are those on the slab with its adsorbate, and any that ran out of memory. The references' had like inputs, and are left out with their warnings. The first steps were stopped after six on purpose, which the DFT code can call a failure.", "run_times": ["relaxations with a learned potential, and not DFT (113 atoms): 29 s on one shared H100.", "search for poses with the learned potential PET-MAD-S 1.6.0 and D3 (113 atoms): 1,067 s on 16 vCPUs (Intel Xeon).", "r²SCAN+rVV10 first steps from several poses in the DFT code, 2 runs (113 atoms): 691 to 1,766 s each on 8 vCPUs (AMD EPYC, Intel Xeon).", "r²SCAN+rVV10 relaxation, 4 runs (113 atoms): 152 to 429 s each on 8 vCPUs (AMD EPYC, Intel Xeon).", "r²SCAN+rVV10 forces at displaced structures, for vibrations, in the DFT code (113 atoms): 10,305 s on 8 vCPUs (Intel Xeon).", "r²SCAN+rVV10 single point, 3 runs (113 atoms): 304 to 534 s each on 16 vCPUs (AMD EPYC, Intel Xeon).", "rev-vdW-DF2 and RPBE single points (113 atoms): 185 s on 8 vCPUs (Intel Xeon).", "HSE06 single point (113 atoms): 716 s on 16 vCPUs (AMD EPYC).", "run in the DFT code that needed more memory: 1,950 s on 16 vCPUs (AMD EPYC).", "ωB97M-V single point (113 atoms): 3,903 s on 32 vCPUs (Intel Xeon)."]}